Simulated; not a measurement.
{"formula": "C14H26Cu2N4O10", "space_group": "P-1", "property": "surface energy and band edges", "of": {"face": "(1 1 -1)", "termination": "H (out of HO), with O (out of HO) at 0.16 Å and H2O at 0.39 Å beneath it as cut"}, "method": {"name": "r²SCAN+rVV10 on a slab, with HSE06 for the band edges that are marked so", "program": "dft", "known_error": "Magnets with a gap are untested, and on ten faces of other crystals ionisation energies were on average 0.8 eV too low in r²SCAN and 0.4 eV off in HSE06, and up to 1.7 and 1.1 too low."}, "notes": ["The slab was started in the crystal's magnetic order, and no other was tried at the face.", "The moments are sizes, for each element's outermost atoms, however deep those lie. Each is within a sphere whose radius is about 0.4 of its atom's shortest bond, so a change in that bond at the face changes the value by that alone.", "The cut isn't flat, but goes round some atoms.", "The cut breaks 1.7 Cu–O (2.40 Å) bonds per nm², besides 5.0 H···O (1.68 to 2.07 Å) hydrogen bonds, for the two new faces together.", "The slab's atoms weren't shaken in DFT, so any distortion that orders the orbitals at the face may have been missed. In our tests with a U on six faces whose ions have a choice of orbitals, shaking lowered two surface energies, by 12 and 23%.", "The slab is bare and stoichiometric. A learned potential (PET-OMat) chose its cut and starting positions, from which r²SCAN+rVV10 relaxed it, with its middle held. A reconstruction may have been missed.", "The remaining notes are on the crystal's structure and ground state.", "r²SCAN binds monovalent Cu in oxides too weakly against divalent Cu and the metal, by about 0.1 eV for each Cu atom in our test against measurement. So it makes Cu₂O unstable against CuO and Cu, though the real one is stable.", "Without a U, the gap in r²SCAN+rVV10 of a compound with moments on an open d shell can be several times too narrow.", "r²SCAN+rVV10 can choose the wrong magnetic order, or give one to a crystal that really has none."], "caution": "Some of these results are doubtful; see the notes after them.", "structure": {"cell": {"a": 7.357, "b": 8.605, "c": 8.788, "alpha": 100.45, "beta": 93.25, "gamma": 114.87}, "sites": [["N", "2i", 0.1063, 0.8751, 0.1259], ["N", "2i", 0.3428, 0.5329, 0.1707], ["H", "2i", 0.0169, 0.2286, 0.8539], ["H", "2i", 0.104, 0.2881, 0.5859], ["H", "2i", 0.1744, 0.8242, 0.0464], ["H", "2i", 0.1706, 0.0173, 0.3598], ["H", "2i", 0.2249, 0.4121, 0.166], ["H", "2i", 0.282, 0.6093, 0.1353], ["H", "2i", 0.3099, 0.8941, 0.32], ["H", "2i", 0.3004, 0.1202, 0.853], ["H", "2i", 0.3452, 0.6354, 0.4108], ["H", "2i", 0.3743, 0.0883, 0.25], ["H", "2i", 0.4581, 0.1877, 0.0091], ["H", "2i", 0.4216, 0.2652, 0.661], ["H", "2i", 0.4956, 0.5206, 0.373], ["Cu", "1a", 0, 0, 0], ["Cu", "1e", 0.5, 0.5, 0], ["C", "2i", 0.0464, 0.6614, 0.6021], ["C", "2i", 0.056, 0.3799, 0.5482], ["C", "2i", 0.0787, 0.8311, 0.7091], ["C", "2i", 0.1043, 0.5403, 0.6509], ["C", "2i", 0.2321, 0.586, 0.8064], ["C", "2i", 0.2484, 0.974, 0.2723], ["C", "2i", 0.4461, 0.6112, 0.3333], ["O", "2i", 0.0346, 0.1885, 0.1842], ["O", "2i", 0.1981, 0.9727, 0.6819], ["O", "2i", 0.26, 0.4617, 0.8461], ["O", "2i", 0.3072, 0.7419, 0.884], ["O", "2i", 0.3351, 0.1897, 0.9622]], "relaxed_in": "r²SCAN+rVV10", "starting_structure": "a measured one from the Crystallography Open Database", "slab": {"atoms": 280, "thickness_A": 20.6, "surface_cell": {"a": 11.14, "b": 11.13, "gamma": 105.5}}}, "values": {"surface_energy_J_per_m2": 0.21, "ionisation_energy_eV": 5.04, "electron_affinity_eV": 3.76, "ionisation_energy_hse06_eV": 6.38, "electron_affinity_hse06_eV": 2.94, "gap_at_face_eV": 1.28, "tensile_surface_stress_averaged_over_directions_N_per_m": 0.3, "outer_atoms_move_out_from_slab_middle_A": {"H": 0.02}, "moment_within_spheres_of_topmost_atoms_μB": {"Cu": 0.66}, "their_moment_within_spheres_in_the_crystal_μB": {"Cu": 0.67}}, "ground_state": {"method": "r²SCAN+rVV10", "program": "dft", "energy_above_hull_meV_per_atom": 142, "magnetic_order": "ferromagnetic", "kind_of_order_is_decided_in_this_method": false}, "notes_on_the_results": {"notes": ["Relaxing moves H atoms by up to 3.1 Å, so the values are of a face that has rearranged, and may no longer end as it was cut.", "The remaining notes are on the crystal's structure and ground state.", "The magnetic order is undecided, since the lowest states are too close to rank with confidence."]}, "run_times": {"this_property": ["The learned potential PET-OMat, first guess at the structure, which DFT may not use (56 atoms): 22 s on 4 vCPUs (Intel Xeon).", "The learned potential PET-OMat, screening and relaxations of candidate slabs, 10 runs: from 9 s (at most 96 atoms) to 22 min (at most 200 atoms, 13 faces) on 16 vCPUs, summing to 47 min.", "r²SCAN+rVV10 relaxation in a fixed cell, 2 runs (4 k-points, spin-polarised, cell with vacuum): 3.0 min (168 atoms, 14 steps) and 10 min (280 atoms, 23 steps) on 16 vCPUs.", "r²SCAN+rVV10 single point, 24 runs (spin-polarised): from 14 s (56 atoms, 24 k-points) to 16 min (168 atoms, 56 k-points, cell with vacuum) on 16 vCPUs, summing to 1.7 h.", "r²SCAN+rVV10 single point with band energies, 2 runs (spin-polarised): 14 s (56 atoms, 18 k-points, bands at 1 k-point) and 5.2 min (280 atoms, 4 k-points, bands at 14 k-points, cell with vacuum) on 16 vCPUs.", "HSE06 single point with band energies (56 atoms, 18 k-points, bands at 4 k-points, spin-polarised): 77 s on 16 vCPUs (Intel Xeon).", "HSE06 single point (168 atoms, 4 k-points, spin-polarised, cell with vacuum): 10 min on 16 vCPUs (AMD EPYC).", "Together these used 47 vCPU-hours.", "These runs were for 7 cuts of its faces together."]}}